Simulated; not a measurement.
{"formula": "SrAg3Au", "space_group": "I4mm", "property": "Mössbauer parameters", "of": {"nucleus": "197Au"}, "method": {"name": "r²SCAN", "program": "dft", "known_error": "Those of linear gold(I) were 11 to 38% too small, and those of square-planar gold(III) up to 1.9 mm/s off, most of all where the measured one is near zero."}, "notes": ["Spin–orbit coupling is left out, which can move the gradients at and beside Au. In our tests it moved some heavy elements' by next to nothing, and Bi's in Bi₂Se₃ by over half.", "The line was fitted to shifts from −1.47 to +2.45 mm/s, so one outside that range may be further off."], "structure": {"cell": {"a": 4.241, "c": 12.711}, "sites": [["Sr", "2a", 0, 0, 0], ["Ag", "2a", 0, 0, 0.3828], ["Ag", "4b", 0, 0.5, 0.2417], ["Au", "2a", 0, 0, 0.5955]], "relaxed_in": "r²SCAN", "starting_structure": "a calculated one from the Alexandria database"}, "values": {"sites": {"Au": {"isomer_shift_mm_per_s": null, "quadrupole_splitting_mm_per_s": -2.93, "Vzz_1e21_V_per_m2": -27.6, "asymmetry": 0, "Vzz_axis": "along c (towards a neighbouring Ag)"}}}, "ground_state": {"method": "r²SCAN", "program": "dft", "energy_above_hull_meV_per_atom": 60, "magnetic_order": "none"}, "notes_on_the_results": {"notes": ["The parameters are for atoms at rest. Velocities are for the γ ray of 77.3 keV. The splitting has the sign of eQVzz, for the ground level's tabulated quadrupole moment Q of +547 mb (Stone, IAEA, INDC(NDS)-0833, 2021).", "At Au the isomer shift comes out as +5.20 mm/s.", "By Löwdin's projections in the DFT code, Au's d orbitals hold 9.75 electrons, and dxy + dx²−y² − (dxz + dyz)/2 − dz² is +0.01, with z along the axis of Vzz. These counts move charge from anions to cations, so they compare only between sites with like neighbours, and to about 0.03 electron. A positive imbalance makes Vzz more positive, but uneven p orbitals, which aren't counted, often outweigh it.", "The isomer shift is against a source in Pt, from the density at the nucleus by a straight line that is fitted to the measured shifts of 12 sites. It misses those by nearly a fifth of their range, so the shift isn't given as a value."]}, "run_times": {"this_property": ["r²SCAN single point with electric field gradients (5 atoms, 4,000 k-points): 76 s on 4 vCPUs (Intel Xeon).", "r²SCAN single point with electric field gradients on a coarser k-mesh as a check (5 atoms, 1,728 k-points): 47 s on 4 vCPUs (Intel Xeon).", "r²SCAN single point (5 atoms, 800 k-points): 22 s on 4 vCPUs (AMD EPYC).", "Together these used 9.7 vCPU-minutes."]}}